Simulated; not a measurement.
{"formula": "Ba2BiScO6", "space_group": "Fm-3m", "property": "lattice thermal conductivity", "of": {"temperature_K": 600}, "method": {"name": "the phonons' Boltzmann equation with three-phonon, four-phonon and isotope scattering, and wave-like tunnelling between branches, on forces from r²SCAN", "program": "The DFT code, phono3py 4.13 and FourPhonon 1.3, with our own scripts for the force constants", "known_error": "In our tests near 300 K, some in PBEsol, crystals that were too anharmonic for this method or had imaginary modes came out at 0.3 to 4 times the measured value."}, "notes": ["The crystal is taken as perfectly ordered, and any mixing of its elements on one kind of site, as in a solid solution, would usually lower the conductivity, and greatly if their masses differ widely.", "Wavevectors q are in the reciprocal axes of the conventional cell.", "The vibrations are calculated without spin–orbit coupling, which can shift them with such heavy atoms.", "The remaining notes are on the crystal's structure and ground state.", "The gap in r²SCAN is typically 20 to 30% too narrow, by our tests."], "caution": "Some of these results are doubtful; see the notes after them.", "structure": {"cell": {"a": 8.383}, "sites": [["Ba", "8c", 0.25, 0.25, 0.25], ["Bi", "4a", 0, 0, 0], ["Sc", "4b", 0.5, 0.5, 0.5], ["O", "24e", 0.2499, 0, 0]], "relaxed_in": "r²SCAN", "starting_structure": "a calculated one from the Alexandria database"}, "values": {"conductivity_W_per_m_K": null}, "ground_state": {"method": "r²SCAN", "program": "dft", "energy_above_hull_meV_per_atom": 0, "magnetic_order": "none"}, "notes_on_the_results": {"notes": ["The conductivity isn't settled, since at 600 K the calculated widths of its phonons are on average 9.5% of their frequencies, and we trust this perturbation theory only up to 8%. Without four-phonon scattering, whose calculated rates are unsure once they are so high, the mean width would be 5.8%. The fitted force constants give no imaginary phonon.", "The solution itself came to 1.77 W/(m K), as a mean over directions. That and the figures below may be far off, and count as no values. In our tests, crystals that were too anharmonic mostly came out at 0.4 to 0.9 times their measured conductivities, but CuI at 4 times. The force constants were fitted to the forces in 52 randomly displaced supercells, with Born charges found by perturbation theory with r²SCAN.", "The heat capacity is 2.68 MJ/(m³ K). In displacements as large as classical thermal motion's, the cubic forces are 22% of the harmonic ones. The strongest bonds set that figure, which says little of a loosely held atom. Over all the modes, most of which carry little heat, the phonons' widths are on average 9.5% of their frequencies, and would be 5.8% without four-phonon scattering. Four-phonon collisions make 28% of the scattering of those that carry the heat.", "Half of the heat is carried by phonons below 106 cm⁻¹, and nine tenths below 289, in a spectrum that reaches 713 and whose widest gap runs from 413 to 496. Half is carried by free paths of over 1.3 nm, in modes that hold 6.5% of the heat capacity. Half is carried by phonons that are faster than 3.1 km/s, and half by those that live longer than 0.38 ps. These medians follow whichever modes still carry the heat, so more scattering can raise them.", "By frequency, in steps of 50 cm⁻¹ from zero, the shares of the heat are 21, 27, 19, 9, 5, 10 and 5%, with 4% above 350. By branch, counted from the lowest at each wavevector, the first 6 carry 7, 12, 5, 20, 2 and 3%, and the other 24 together 51%.", "These are the 8 modes with the largest shares of the heat on this mesh of 729 wavevectors, each with its number of equivalent wavevectors, its frequency, speed and lifetime, and their joint share: branch 4 at q = (1/9, 1/9, 1/9), ×8, 45 cm⁻¹, 5.7 km/s, 7.6 ps, 11.2%; branch 4 at q = (2/9, 2/9, 0), ×12, 70 cm⁻¹, 4.8 km/s, 2.9 ps, 3.6%; branch 4 at q = (1/3, 1/9, 1/9), ×24, 80 cm⁻¹, 4.2 km/s, 1.0 ps, 2.1%; branch 2 at q = (1/3, 1/9, 1/9), ×24, 48 cm⁻¹, 2.8 km/s, 2.3 ps, 1.9%; branch 7 at q = (5/9, 1/3, 1/9), ×48, 106 cm⁻¹, 4.8 km/s, 0.27 ps, 1.5%; branch 3 at q = (2/9, 0, 0), ×6, 30 cm⁻¹, 3.2 km/s, 4.1 ps, 1.4%; branch 2 at q = (2/9, 0, 0), ×6, 30 cm⁻¹, 3.2 km/s, 4.1 ps, 1.4%; branch 2 at q = (2/9, 2/9, 0), ×12, 42 cm⁻¹, 3.1 km/s, 2.4 ps, 1.4%. The modes nearest Γ also stand for the longer waves that the mesh misses, so their shares, and those of the lowest frequencies, depend on the mesh. The four-phonon rates are sampled at random, so the lifetime and share of a mode that is scattered mostly that way can be far off.", "It would be 46% higher without four-phonon scattering, the same with one isotope of each element, and 6% lower by relaxation times, which treat every collision as resisting the flow. Tunnelling between modes gives 31% of it, or 0.55 W/(m K), which is left out of the shares of the heat above. Our own correction for the longest sound waves, which phono3py's mesh samples poorly, gives 6% of the conductivity. In grains of 100 nm, whose walls scatter every phonon, it is 1.68 W/(m K), or 95% as much. That includes 0.55 W/(m K) of tunnelling, which was calculated again with the walls' scattering added to the modes' widths. Of the heat in those grains, tunnelling aside, half is carried below 116 cm⁻¹ and nine tenths below 293, and the lowest three branches carry 24%. Tunnelling isn't calculated again for the mean values without four-phonon scattering and with one isotope of each element, but is held at 0.55 W/(m K).", "By the fitted force constants, the lowest optical mode at Γ is 9 cm⁻¹, with 100% of its kinetic energy on O; and the lowest mode of the waves that double the cell, at X, is 80 cm⁻¹, moving the atoms mostly across the wavevector, with 100% of its kinetic energy on O. Under 40 cm⁻¹ the fit can be off by tens of cm⁻¹, and can hide a weak instability. A mode can be low because its atoms are heavy, so these shares needn't show which atom is held most loosely.", "At 600 K its phonons are strongly damped. Heat then also shifts their frequencies, which is left out, and can change the value by a third or more.", "A separate calculation of its harmonic spectrum, by frozen waves, found no imaginary mode at its own wavevectors."]}, "run_times": {"this_property": ["Drawing of randomly displaced supercells: 1 s on 4 vCPUs (AMD EPYC).", "r²SCAN single point, 46 runs: from 8 s (30 atoms, 4 k-points) to 25 s (40 atoms, 2×2×2 k-mesh) on 4 vCPUs (AMD EPYC), summing to 12 min.", "r²SCAN single point, 10 runs (50 atoms): from 9 s to 14 s (both of those: 2×2×2 k-mesh) on 16 vCPUs (AMD EPYC), summing to 1.8 min.", "r²SCAN DFPT permittivity and Born charges with their ground state (10 atoms, 5×5×5 k-mesh, further k-points of its own for the field's response): 18 s on 4 vCPUs (AMD EPYC).", "phono3py and FourPhonon, phonon Boltzmann transport with three-phonon scattering and randomly sampled four-phonon processes, after a fit of force constants to given forces (10 atoms, 729 three-phonon q-points): 51 s on 16 vCPUs (AMD EPYC).", "Together these used 93 vCPU-minutes."]}}